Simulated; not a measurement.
{"formula": "Rb2ZnAsH", "space_group": "P2_1/m", "property": "orbital make-up of the electronic states", "method": {"name": "r²SCAN+rVV10, with Löwdin's projections of the states", "program": "our DFT code", "known_error": "In our tests on 61 crystals, our DFT code and VASP agreed within 0.05 eV on a centre and 1 point on a share nine times in ten, but another choice of orbitals often changes a share by 10 to 60% of itself, and typically moves a centre by 0.1 eV, or by 0.3 for an early metal's d and 0.7 for a metal's p."}, "notes": ["Our DFT code projects the states on free atoms' orbitals, made orthogonal by Löwdin's method, and our own script averages over energy, so counts and shares are approximate.", "A shell's centre is the mean energy of the middle 80% of its filled states, over all its element's atoms, and its marks are the means around their 10% and 90% points. Its count includes its share of the bonds, so a formally empty shell has one too.", "In our tests against measurement (in arXiv:1505.05245 and arXiv:2007.11150), r²SCAN put the d states of Zn and Cd 1.6 to 3.2 eV too high.", "Energies are from the valence-band top, and states are counted down to −12 eV, or −17 for Rb 4p, Zn 3d, As 4s and As 4p. A shell may have gaps between its marks, so its centre is a mean and needn't be a level. Weight in a distant band can pull a mark far out, and the centre too.", "The shares of the highest filled and the lowest empty state are means over any states that are degenerate with them. Those within 0.3 eV can differ, since a flatter band nearby can outweigh that state.", "These states are calculated without spin–orbit coupling, which would split Rb 4p.", "The remaining notes are on the crystal's structure and ground state.", "The gap in r²SCAN+rVV10 is typically 20 to 30% too narrow, by our tests."], "caution": "Some of these results are doubtful; see the notes after them.", "values": {"filled_shells": {"Rb 4p": {"electrons_per_atom": 6.0, "centre_eV": -11.63, "lower_mark_eV": -11.9, "upper_mark_eV": -11.4}, "Zn 3d": {"electrons_per_atom": 10.0, "centre_eV": -6.59, "lower_mark_eV": -6.9, "upper_mark_eV": -6.3}, "As 4s": {"electrons_per_atom": 1.8, "centre_eV": -9.32, "lower_mark_eV": -10.0, "upper_mark_eV": -6.2}, "As 4p": {"electrons_per_atom": 4.7, "centre_eV": -0.86, "lower_mark_eV": -3.3, "upper_mark_eV": -0.2}, "H 1s": {"electrons_per_atom": 1.6, "centre_eV": -3.48, "lower_mark_eV": -6.1, "upper_mark_eV": -0.7}}, "shares_within_0.3_eV_of_the_valence_band_top_percent": {"As 4p": 89, "Zn 3d": 2, "H 1s": 1, "the rest": 9}, "shares_within_0.3_eV_of_the_conduction_band_bottom_percent": {"As 4s": 6, "As 4p": 4, "H 1s": 1, "the rest": 89}, "shares_of_the_highest_filled_state_percent": {"As 4p": 94, "Zn 3d": 1, "the rest": 5}, "shares_of_the_lowest_empty_state_percent": {"As 4s": 12, "As 4p": 1, "H 1s": 1, "the rest": 86}}, "structure": {"cell": {"a": 7.134, "b": 4.183, "c": 9.868, "beta": 109.6}, "sites": [["Rb", "2e", 0.1886, 0.25, 0.4048], ["Rb", "2e", 0.2192, 0.25, 0.9533], ["Zn", "2e", 0.5386, 0.25, 0.7551], ["As", "2e", 0.6399, 0.25, 0.2854], ["H", "2e", 0.7905, 0.25, 0.8228]], "relaxed_in": "r²SCAN+rVV10", "starting_structure": "a calculated one from the Alexandria database"}, "ground_state": {"method": "r²SCAN+rVV10", "program": "our DFT code", "energy_above_hull_meV_per_atom": 27, "magnetic_order": "none"}, "notes_on_the_results": {"notes": ["The highest energy at which Rb 4p holds most of the states is −11.37 eV, and the next band begins 1.50 eV above that.", "The rest of the states lies in shells that aren't named, such as most elements' outer s, or in no orbital, as between the atoms. At the conduction-band bottom it is so large that the named shells are a poor description. Most metals' empty p shells aren't projected on, so their neighbours' counts and shares take in part of that weight."]}, "run_times": {"this_property": ["Our DFT code, r²SCAN+rVV10 single point with density of states (10 atoms, 72 k-points, 702-point k-mesh for the density of states): 36 s on 16 vCPUs (Intel Xeon)."]}}